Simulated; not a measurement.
{"formula": "Y2MnIr4Ge3", "space_group": "P-4m2", "property": "orbital make-up of the electronic states", "method": {"name": "r²SCAN, with Löwdin's projections of the states", "program": "our DFT code", "known_error": "In our tests on 61 crystals, our DFT code and VASP agreed within 0.05 eV on a centre and 1 point on a share nine times in ten, but another choice of orbitals often changes a share by 10 to 60% of itself, and typically moves a centre by 0.1 eV, or by 0.3 for an early metal's d and 0.7 for a metal's p."}, "notes": ["Our DFT code projects the states on free atoms' orbitals, made orthogonal by Löwdin's method, and our own script averages over energy, so counts and shares are approximate.", "A shell's centre is the mean energy of the middle 80% of its filled states, over all its element's atoms, and its marks are the means around their 10% and 90% points. Its count includes its share of the bonds, so a formally empty shell has one too.", "Energies are from the Fermi level, and states are counted down to −12 eV, or −17 for Y 4d, Ge 4s and Ge 4p. A shell may have gaps between its marks, so its centre is a mean and needn't be a level. Weight in a distant band can pull a mark far out, and the centre too.", "Densities of states are of both spins, and are converged to about 5%, except beside narrow peaks and in dips. Those at the Fermi level are averaged over about 0.1 eV, so beside a steep edge they take in its tail.", "The rest of the states lies in shells that aren't named, such as most elements' outer s, or in no orbital, as between the atoms. Most metals' empty p shells aren't projected on, so their neighbours' counts and shares take in part of that weight.", "The d shell of Y is wide enough to take in part of the neighbours' states, so its weight in the filled states and at the Fermi level can be too high.", "These states are calculated without spin–orbit coupling, which would split Ir 5d.", "The remaining notes are on the crystal's structure and ground state.", "r²SCAN can give a metal moments that are too large, or that the real one lacks, and can choose the wrong order."], "structure": {"cell": {"a": 4.133, "c": 10.348}, "sites": [["Y", "2g", 0, 0.5, 0.2557], ["Mn", "1a", 0, 0, 0], ["Ir", "1c", 0.5, 0.5, 0.5], ["Ir", "1d", 0, 0, 0.5], ["Ir", "2g", 0, 0.5, 0.865], ["Ge", "1b", 0.5, 0.5, 0], ["Ge", "2g", 0, 0.5, 0.6316]], "relaxed_in": "r²SCAN", "starting_structure": "a calculated one from the Alexandria database"}, "values": {"filled_shells": {"Y 4d": {"electrons_per_atom": 2.0, "centre_eV": -2.9, "lower_mark_eV": -7.7, "upper_mark_eV": -0.4}, "Mn 3d": {"electrons_per_atom": 5.6, "centre_eV": -2.93, "lower_mark_eV": -4.7, "upper_mark_eV": -1.1}, "Ir 5d": {"electrons_per_atom": 8.1, "centre_eV": -3.12, "lower_mark_eV": -5.3, "upper_mark_eV": -1.3}, "Ge 4s": {"electrons_per_atom": 1.4, "centre_eV": -9.8, "lower_mark_eV": -11.0, "upper_mark_eV": -4.3}, "Ge 4p": {"electrons_per_atom": 2.9, "centre_eV": -4.27, "lower_mark_eV": -6.3, "upper_mark_eV": -1.0}}, "states_at_the_fermi_level_per_eV_per_atom": 0.48, "mean_states_per_eV_per_atom_in_ranges_from_the_fermi_level": {"−1.5 to 0 eV": 0.54, "−0.3 to 0 eV": 0.47, "0 to 0.3 eV": 0.53, "0 to 1.5 eV": 0.48}, "shares_at_the_fermi_level_percent": {"Ir 5d": 31, "Y 4d": 27, "Ge 4p": 22, "Mn 3d": 8, "Ge 4s": 2, "the rest": 10}, "states_at_the_fermi_level_per_eV_per_atom_of_its_element": {"Y 4d": 0.64, "Mn 3d": 0.4, "Ir 5d": 0.37, "Ge 4s": 0.037, "Ge 4p": 0.35}}, "ground_state": {"method": "r²SCAN", "program": "our DFT code", "energy_above_hull_meV_per_atom": 39, "magnetic_order": "antiferromagnetic"}, "notes_on_the_results": {"notes": ["Within 1.5 eV of the Fermi level the density of states, per eV and atom and averaged over about 0.1 eV, is highest (0.76) at the lower end of that range. Within 1.5 eV of the Fermi level it is lowest (0.30) at +0.80 eV."]}, "run_times": {"this_property": ["Our DFT code, r²SCAN single point with density of states (20 atoms, 7×7×7 k-mesh, 12×12×12 k-mesh for the density of states, spin-polarised): 8.0 min on 16 vCPUs (Intel Xeon)."]}}